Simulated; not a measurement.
{"formula": "Bi2(SeO3)3", "space_group": "P2_1/c", "property": "point defect", "of": {"defect": "interstitial Li"}, "method": {"name": "HSE06 supercell at one k-point, with the atoms held where r²SCAN left them after a search in PBEsol, and corrected for its size", "program": "VASP 6.6.1, with our DFT code for the band gap and the permittivities, and pydefect 0.10.1 for the correction", "known_error": "This sort of defect wasn't checked systematically, but donors' levels deeper than 0.1 eV were 0.3 eV from measured ones on average, and anion vacancies' 0.5 eV."}, "notes": ["Charges from +1 to −1 were calculated, in a supercell of 112 atoms whose images lie 9.5 Å apart. There, at one mean-value k-point, away from Γ, VASP relaxed seven defect structures with PBEsol, and then, with r²SCAN, the best at each charge that the defect held. A relaxation stops, often at its first step in the second functional, once it is predicted to gain under 4 meV more in the first or 8 meV in the second, and that gain is counted. One that runs out of steps may have up to 50 meV left. The size correction (after Kumagai and Oba) uses a static permittivity of 15 to 26 by axis.", "Only its likeliest places were calculated, so a lower one may have been missed. Only the nearest neighbours are listed, so longer bonds may be left out.", "In such a compound of Bi, HSE06's gap may be too wide as well as too narrow, and the levels' depths err with it.", "The remaining notes are on the crystal's structure and ground state.", "With spin–orbit coupling a gap in r²SCAN is usually too narrow, so it needn't be nearer the real one than the gap without."], "caution": "Some of these results are doubtful; see the notes after them.", "structure": {"cell": {"a": 13.543, "b": 4.735, "c": 15.402, "beta": 117.67}, "sites": [["Bi", "4e", 0.1534, 0.1377, 0.3439], ["Bi", "4e", 0.3313, 0.1332, 0.6887], ["Se", "4e", 0.0682, 0.7165, 0.1234], ["Se", "4e", 0.3293, 0.6224, 0.5185], ["Se", "4e", 0.4286, 0.5934, 0.8673], ["O", "4e", 0.0452, 0.6505, 0.7181], ["O", "4e", 0.057, 0.0506, 0.4326], ["O", "4e", 0.1567, 0.0551, 0.6827], ["O", "4e", 0.2131, 0.7039, 0.4109], ["O", "4e", 0.288, 0.6789, 0.6061], ["O", "4e", 0.2976, 0.0359, 0.293], ["O", "4e", 0.3179, 0.2377, 0.0102], ["O", "4e", 0.4127, 0.5573, 0.3395], ["O", "4e", 0.4892, 0.0337, 0.3003]], "relaxed_in": "r²SCAN", "starting_structure": "a measured one from the Crystallography Open Database"}, "values": {"host_band_gap_eV": 4.78, "stable_charges": [1, 0], "further_charges_may_be_stable": true, "transition_levels": [{"charges": "+1/0", "above_valence_band_eV": 3.76, "below_conduction_band_eV": 1.01}]}, "ground_state": {"method": "r²SCAN", "program": "our DFT code", "energy_above_hull_meV_per_atom": 0, "magnetic_order": "none"}, "notes_on_the_results": {"notes": ["VASP then ran HSE06 on three of the defect's structures and on the perfect cell, with the atoms held. Those are the states that were stable in r²SCAN or might become so, and the hybrid hasn't tested any other charge. The valence-band top is the perfect cell's highest level, moved by r²SCAN's step from its k-point to the true top, and the gap of 4.8 eV is HSE06's by our DFT code. These values leave out spin–orbit coupling, which narrows the ground state's gap by 0.72 eV.", "The study in r²SCAN has these doubts. A charge more negative than 0 would be unusual for this defect, and isn't counted. By this method an electron also traps itself in the perfect crystal, by 1.30 eV, so no more than the rest of its depth binds it to the defect. Whether a charge more negative than 0 is stable isn't known, since that turns on an energy that this method can't give. The hybrid ran only on its structures, so a level beside a charge of −1 isn't settled here either.", "As the Fermi level rises through the gap, the defect's charge seems to go from +1 to 0, then −1. (+1/0) lies 3.76 eV above the valence-band top and 1.01 eV below the conduction-band bottom. (0/−1) isn't settled, and came out 4.22 eV above the valence-band top and 0.56 eV below the conduction-band bottom.", "Counting from the valence-band top, the study from r²SCAN's energies, in the same gap, has (+1/0) at 3.21 eV; (0/−1) unsettled at 4.65 eV. That study's energy at a charge of 0 isn't plain r²SCAN's, whose self-interaction tends to spread a carrier. The trapped electron's energy is taken from its orbital, as calculated in the same structure without that carrier. Not all of that study's levels are settled.", "At a charge of +1, it has 4 O at 1.91 to 2.11 Å. At a charge of 0, with one unpaired electron and 62% of the atoms' spin on one Se, it has 4 O at 1.89 to 2.10 Å. At a charge of −1, it has 2 O at 1.75 to 1.97 Å, and one O atom has moved 1.2 Å off its site.", "At a charge of 0, HSE06 leaves a force of 0.7 eV/Å, net of any in the perfect cell, on an atom, so that state might gain up to some tenths of an eV by relaxing. With self-interaction taken out, the study in r²SCAN traps an electron 1.57 eV from the conduction-band bottom, at a charge of 0. Methods can differ by half an eV or more on such a carrier, even on one structure.", "At a charge of −1 the defect has more electrons than its kind usually holds. The extra electrons may be trapped on the host's atoms beside it, and no run shows whether they would be lower if trapped far away.", "The remaining notes are on the crystal's structure and ground state.", "The ground state's band edges weren't searched for again with spin–orbit coupling, so its gap with that may be too wide.", "Without spin–orbit coupling, a wide gap in r²SCAN of an oxide of Bi is typically within about 10% of the measured edge of absorption."]}, "run_times": {"this_property": ["Our DFT code, HSE06 single point with band energies (56 atoms, 8 k-points, bands at 5 k-points): 7.0 min on 32 vCPUs (AMD EPYC).", "Our DFT code, r²SCAN single point with band energies (56 atoms, 30 k-points, bands at 4 k-points): 17 s on 16 vCPUs (AMD EPYC).", "Our DFT code, r²SCAN DFPT Γ-point phonons, permittivity and Born charges with their ground state (56 atoms, 15 k-points, further k-points of its own for the field's response): 7.0 min on 16 vCPUs (AMD EPYC).", "pydefect, finite-size charge corrections, 18 runs: 2 to 9 s each on 4 vCPUs, summing to 58 s.", "Its runs, timed or not, include those on the perfect crystal, and the semilocal search for the defect's structures."]}}